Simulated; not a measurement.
{"formula": "Y6ZnSn2", "space_group": "P-62m", "property": "orbital make-up of the electronic states", "method": {"name": "r²SCAN, with Löwdin's projections of the states", "program": "our DFT code", "known_error": "In our tests on 61 crystals, our DFT code and VASP agreed within 0.05 eV on a centre and 1 point on a share nine times in ten, but another choice of orbitals often changes a share by 10 to 60% of itself, and typically moves a centre by 0.1 eV, or by 0.3 for an early metal's d and 0.7 for a metal's p."}, "notes": ["Our DFT code projects the states on free atoms' orbitals, made orthogonal by Löwdin's method, and our own script averages over energy, so counts and shares are approximate.", "A shell's centre is the mean energy of the middle 80% of its filled states, over all its element's atoms, and its marks are the means around their 10% and 90% points. Its count includes its share of the bonds, so a formally empty shell has one too.", "In our tests against measurement (in arXiv:1505.05245 and arXiv:2007.11150), r²SCAN put the d states of Zn and Cd 1.6 to 3.2 eV too high.", "Energies are from the Fermi level, and states are counted down to −17 eV. A shell may have gaps between its marks, so its centre is a mean and needn't be a level. Weight in a distant band can pull a mark far out, and the centre too.", "Densities of states are of both spins, and are converged to about 5%, except beside narrow peaks and in dips. Those at the Fermi level are averaged over about 0.1 eV, so beside a steep edge they take in its tail.", "The rest of the states lies in shells that aren't named, such as most elements' outer s, or in no orbital, as between the atoms. Most metals' empty p shells aren't projected on, so their neighbours' counts and shares take in part of that weight.", "The d shell of Y is wide enough to take in part of the neighbours' states, so its weight in the filled states and at the Fermi level can be too high.", "These states are calculated without spin–orbit coupling, which would split Sn 5p.", "The remaining notes are on the crystal's structure and ground state.", "r²SCAN can give a metal moments that are too large, or that the real one lacks, and can choose the wrong order."], "structure": {"cell": {"a": 8.3, "c": 4.283}, "sites": [["Y", "3f", 0.4066, 0, 0], ["Y", "3g", 0.7519, 0, 0.5], ["Zn", "1a", 0, 0, 0], ["Sn", "2d", "1/3", "2/3", 0.5]], "relaxed_in": "r²SCAN", "starting_structure": "a calculated one from the Alexandria database"}, "values": {"filled_shells": {"Y 4d": {"electrons_per_atom": 2.1, "centre_eV": -1.33, "lower_mark_eV": -4.4, "upper_mark_eV": -0.3}, "Zn 3d": {"electrons_per_atom": 9.9, "centre_eV": -6.94, "lower_mark_eV": -7.0, "upper_mark_eV": -6.9}, "Sn 5s": {"electrons_per_atom": 1.4, "centre_eV": -7.35, "lower_mark_eV": -7.9, "upper_mark_eV": -5.7}, "Sn 5p": {"electrons_per_atom": 3.3, "centre_eV": -1.96, "lower_mark_eV": -3.2, "upper_mark_eV": -0.7}}, "states_at_the_fermi_level_per_eV_per_atom": 0.52, "mean_states_per_eV_per_atom_in_ranges_from_the_fermi_level": {"−1.5 to 0 eV": 0.89, "−0.3 to 0 eV": 0.53, "0 to 0.3 eV": 0.5, "0 to 1.5 eV": 0.76}, "shares_at_the_fermi_level_percent": {"Y 4d": 84, "Sn 5p": 5, "the rest": 10}, "states_at_the_fermi_level_per_eV_per_atom_of_its_element": {"Y 4d": 0.66, "Zn 3d": 0.012, "Sn 5s": 0.006, "Sn 5p": 0.12}}, "ground_state": {"method": "r²SCAN", "program": "our DFT code", "energy_above_hull_meV_per_atom": 15, "magnetic_order": "ferromagnetic"}, "notes_on_the_results": {"notes": ["Within 1.5 eV of the Fermi level the density of states, per eV and atom and averaged over about 0.1 eV, is highest (1.53) at −0.60 eV. It stays above half of that from −1.03 to −0.33 eV. Within 1.5 eV of the Fermi level it is lowest (0.46) at +0.30 eV."]}, "run_times": {"this_property": ["Our DFT code, r²SCAN single point with density of states (9 atoms, 200 k-points, 1,215-point k-mesh for the density of states, spin-polarised): 50 s on 16 vCPUs (AMD EPYC)."]}}